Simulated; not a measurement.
{"series": "Impurities in place of O in the middle of the oxide, in a stack of monoclinic HfO₂(010) between Mo(110) electrodes, by the element", "what_changes": "the element", "about": "These values are gathered from the members' own records, and the series may have further members that aren't given here. A pair of members is compared in the methods that have both. The methods disagree on it if two put it in opposite orders, each by more than any stated margin, and it's otherwise too close to tell if one is within that margin. Signs are counted likewise. A percentage is null where the mean size is within the margin. Agreement between methods doesn't show that they're right.", "quantities": [{"quantity": "the formation energy at the electrode's Fermi level, with atoms from their elements, in eV", "methods_and_checks": ["Plane-wave PAW DFT, with waves that fade out about a cutoff of 510 eV and end at 561, a shifted 2×2×1 k-mesh and 0.2 eV of Gaussian smearing, extrapolated to none. The meta-GGA r²SCAN relaxed all the atoms, and so did the screened hybrid HSE06 for a defect that was put over 3.5 Å into the oxide. The other values, with the meta-GGA LAK's and the GGA PBEsol's, are single points on r²SCAN's structures. Each functional's last run had a search for lower electronic states, and a free spin unless a note says otherwise. A hybrid gives the oxide the widest gap of these, and is the least suited to the metal. Against 10 measured barriers for electrons, in stacks with stoichiometric interfaces, HSE06 was 1.34 eV off on average (42% of their size), mostly too low. That failed our check, as it did no better between like cases than predicting no change. Against 8 measured barriers for electrons, in stacks with oxidised interfaces, HSE06 was 0.80 eV off on average (25% of their size), mostly too low. That failed our check, as it did no better between like cases than predicting no change. A defect's shift of the barrier had the measured sign in 9 of 9 cases in HSE06, as a median over sites, though 7 of those medians were under 0.1 eV. No formation energy or size of a shift was checked. The cell is neutral, so any charge on the defect comes from the electrodes, whose Fermi level sets it. Every value is for this cell's 9.4 × 10¹³ defects per cm², with no correction to a lone defect. Inside the oxide that density favours smaller charges, lowers a positive defect's levels and raises a negative one's. No value has vibrations or temperature. The site lies 9.7 Å from the electrode's outer plane at interface 1, in the monoclinic HfO₂, where O155 had three Hf."], "members": [{"member": "C", "note": "Its charge state is −2 in HSE06, LAK and r²SCAN. By a continuum model that is good to about a factor of two, with a charge of −2 its periodic copies raise the formation energy by roughly 0.3 eV, against a lone defect's between the same electrodes.", "HSE06": 7.98, "LAK": 8.21, "r²SCAN": 7.93}, {"member": "Cl", "note": "Its charge state is +1 in HSE06, LAK and r²SCAN.", "HSE06": 5.21, "LAK": 5.48, "r²SCAN": 5.2}, {"member": "H", "note": "Its charge state is +1 in HSE06, LAK and r²SCAN.", "HSE06": 5.2, "LAK": 5.39, "r²SCAN": 5.42}, {"member": "N", "note": "Its charge state is −1 in HSE06, LAK and r²SCAN.", "HSE06": 3.59, "LAK": 3.68, "r²SCAN": 3.55}], "agreement": {"margin": 0.05, "all methods": {"on_each_member's_sign": {"agree": 4, "disagree": 0}, "on_each_pair's_order": {"agree": 5, "disagree": 1}}, "LAK against HSE06": {"on_each_member's_sign": {"agree": 4, "disagree": 0}, "on_each_pair's_order": {"agree": 5, "disagree": 0, "too_close_to_tell": 1}, "mean_difference": 0.195, "mean_absolute_difference_as_percent_of_the_mean_size": 3.5, "mean_absolute_difference_in_changes_between_members_as_percent_of_their_mean_size": 4.4}, "r²SCAN against HSE06": {"on_each_member's_sign": {"agree": 4, "disagree": 0}, "on_each_pair's_order": {"agree": 5, "disagree": 0, "too_close_to_tell": 1}, "mean_difference": 0.03, "mean_absolute_difference_as_percent_of_the_mean_size": 1.5, "mean_absolute_difference_in_changes_between_members_as_percent_of_their_mean_size": 6.4}}}]}